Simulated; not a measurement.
{"formula": "GaSe", "space_group": "R3m", "property": "self-trapping of a carrier as a small polaron", "of": {"carrier": "electron"}, "method": {"name": "r²SCAN+rVV10 supercell at one k-point, searched from several distortions in PBEsol, with the carrier's self-interaction avoided by taking its energy from an orbital of the distorted, neutral cell and its forces from a run with a twentieth of it, and corrected for the cell's size", "program": "VASP 6.6.1, with our DFT code for the permittivities, and pydefect 0.10.1 for the correction", "known_error": "In 34 cases in oxides and halides, of which only three were free holes, it agreed with measurement on whether a carrier traps itself."}, "notes": ["A starting distortion around a single atom was calculated for Ga, and for no other element.", "The remaining notes are on the crystal's structure and ground state.", "The gap in r²SCAN+rVV10 is typically 20 to 30% too narrow, by our tests."], "structure": {"cell": {"a": 3.755, "c": 24.09}, "sites": [["Ga", "3a", 0, 0, 0], ["Ga", "3a", 0, 0, 0.1009], ["Se", "3a", 0, 0, 0.2853], ["Se", "3a", 0, 0, 0.4823]], "relaxed_in": "r²SCAN+rVV10", "starting_structure": "a calculated one from the Materials Project"}, "values": {"trapping_energy_eV": 0.0}, "ground_state": {"method": "r²SCAN+rVV10", "program": "our DFT code", "energy_above_hull_meV_per_atom": 0, "magnetic_order": "none"}, "notes_on_the_results": {"notes": ["The supercell has 48 atoms, and its images lie 11.2 Å apart. In that cell, at one mean-value k-point, away from Γ, VASP relaxed three starting distortions with PBEsol, in which none bound the electron, and then the likeliest that hadn't stayed localised with r²SCAN+rVV10. In r²SCAN+rVV10, at that k-point, the undistorted cell's lowest empty orbital is 57% on Ga and 43% on Se, counting only what lies within spheres about the atoms, which would miss much of it if it is s-like.", "No self-trapped electron was found. Held on and around one Ga (one with 1 Ga and 3 Se neighbours), it costs 0.41 eV more than a free electron at the conduction-band bottom, and is on the verge of spreading out. So the trapping energy is given as 0. A large polaron, wider than the cell, isn't ruled out."]}, "run_times": {"this_property": ["Our DFT code, r²SCAN single point, 2 runs (4 atoms): 5 s (100 k-points) and 12 s (400 k-points) on 4 vCPUs.", "Our DFT code, r²SCAN single point with band energies, 3 runs (4 atoms, 100 k-points): from 7 s (bands at 25 k-points) to 11 s (bands at 80 k-points) on 4 vCPUs, summing to 26 s.", "Our DFT code, r²SCAN DFPT Γ-point phonons, permittivity and Born charges with their ground state (4 atoms, 256 k-points, 864-point k-mesh for the density and further k-points of its own for the field's response): 31 s on 16 vCPUs (AMD EPYC).", "pydefect, finite-size charge corrections, 3 runs: 3 to 5 s each on 4 vCPUs (Intel Xeon), summing to 11 s."]}}